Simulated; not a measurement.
{"formula": "GdCuSb2", "space_group": "P4/nmm", "property": "plasma frequency and Fermi velocity", "method": {"name": "r²SCAN", "program": "The DFT code and BoltzTraP2 26.3.1", "known_error": "In our tests on 28 metals, its plasma frequencies missed the measured ones by 13% in the median and were mostly too high, most of all in the magnets Fe and FeSn, at 1.7 and 2.6 times the measured."}, "notes": ["BoltzTraP2 interpolated the bands from 3000 irreducible k-points. The sums over the Fermi surface are at 300 K, without spin–orbit coupling, averaged over magnetic domains. The plasma frequency is Drude's, unscreened. All electrons are taken to have one mean free path λ, which isn't calculated. Correlations that make electrons heavier are left out.", "These are the figures of the magnetic order that is given, and can change much with that order.", "The remaining notes are on the crystal's structure and ground state.", "r²SCAN can choose the wrong magnetic order in a metal."], "caution": "The crystal's structure or ground state is in some doubt; see the notes after the results.", "structure": {"origin_choice": 2, "cell": {"a": 4.284, "c": 10.089}, "sites": [["Gd", "2c", 0.25, 0.25, 0.2522], ["Cu", "2a", 0.75, 0.25, 0], ["Sb", "2b", 0.75, 0.25, 0.5], ["Sb", "2c", 0.25, 0.25, 0.845]], "relaxed_in": "r²SCAN", "starting_structure": "a calculated one from the Materials Project"}, "values": {"plasma_frequency_eV": 4.6, "rms_fermi_velocity_1e5_m_per_s": 7.51, "resistivity_times_mean_free_path_1e-16_ohm_m2": 20.6, "lowest_plasma_frequency_eV": 2.0, "highest_plasma_frequency_eV": 5.45, "resistivity_times_mean_free_path_along_best_axis_1e-16_ohm_m2": 15.4, "resistivity_times_mean_free_path_along_worst_axis_1e-16_ohm_m2": 64.9}, "ground_state": {"method": "r²SCAN", "program": "dft", "energy_above_hull_meV_per_atom": 0, "magnetic_order": "antiferromagnetic", "kind_of_order_is_decided_in_this_method": false}, "notes_on_the_results": {"notes": ["The plasma frequency is 5.45 eV in the ab plane and 2.00 along c, with a root mean square of 4.60. On their own k-mesh, these sums have 0.33 states per eV and atom at the Fermi level.", "The resistivity times λ is 15.4 × 10⁻¹⁶ Ω m² in the ab plane and 64.9 along c, with a harmonic mean of 20.6.", "The remaining notes are on the crystal's structure and ground state.", "The magnetic order is undecided, since the lowest states are too close to rank with confidence."]}, "run_times": {"this_property": ["r²SCAN single point with band energies, 21 runs (16 atoms, 256 k-points, spin-polarised): from 51 s (bands at 155 k-points) to 2.1 min (bands at 320 k-points) on 16 vCPUs (AMD EPYC), summing to 29 min.", "BoltzTraP2, band interpolation and Boltzmann transport, 5 runs (16 atoms, 14 bands): from 8 s (155 irreducible k-points) to 71 s (3,000 irreducible k-points) on 4 vCPUs (AMD EPYC), summing to 1.9 min.", "Together these used 7.9 vCPU-hours."]}}